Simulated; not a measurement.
{"formula": "YbAs2O6", "space_group": "P-31m", "property": "Bader charges", "method": {"name": "r²SCAN, with Bader's analysis of the density", "program": "our DFT code", "known_error": "In our tests on over 100 crystals, our DFT code's and VASP's mean charges of an element differed by 0.01 e in the median, and by about 0.3 e at most, in perchlorates, where our DFT code's match a calculation with all the electrons."}, "notes": ["A Bader charge is not an oxidation state: in a salt it's usually smaller, and in an alloy it also counts how the atoms share the space.", "Our own script averages the atoms' charges, and gives any maximum of the density on a bond between two like atoms of a non-metal or metalloid to those atoms.", "Electrons between the atoms, as in an electride, count as an atom's unless the density has a maximum there.", "The values leave out spin–orbit coupling.", "The remaining notes are on the crystal's structure and ground state.", "r²SCAN binds trivalent Yb too weakly, by about 0.6 eV for each Yb atom beyond its usual error, and divalent YbCl₂ by 0.4, in our tests against measurement.", "r²SCAN can give a metal moments that are too large, or that the real one lacks, and can choose the wrong order."], "caution": "The crystal's structure or ground state is in some doubt; see the notes after the results.", "structure": {"cell": {"a": 4.898, "c": 5.038}, "sites": [["Yb", "1a", 0, 0, 0], ["As", "2d", "1/3", "2/3", 0.5], ["O", "6k", 0.3757, 0, 0.2944]], "relaxed_in": "r²SCAN", "starting_structure": "a calculated one from the Alexandria database"}, "values": {"mean_charges_e": {"Yb": 1.87, "As": 2.77, "O": -1.24}, "mean_basin_volumes_Å3": {"Yb": 14.5, "As": 6.2, "O": 13.0}}, "ground_state": {"method": "r²SCAN", "program": "our DFT code", "energy_above_hull_meV_per_atom": 107, "magnetic_order": "antiferromagnetic", "kind_of_order_is_decided_in_this_method": false}, "notes_on_the_results": {"notes": ["The remaining notes are on the crystal's structure and ground state.", "The magnetic order is undecided, since the lowest states are too close to rank with confidence.", "r²SCAN puts ytterbium's filled 4f states too high, which often closes a gap. In that functional the crystal's electrons nearly fill whole bands, so the real one may well be a semiconductor.", "Spin–orbit coupling takes the ground state's density of states at the Fermi level from 0.33 to 0.47 per eV per atom.", "Spin–orbit coupling takes the ground state's largest spin moment from 0.18 to 0.08 μB.", "Its moment on Yb probably comes from its 4f states lying too high, since divalent Yb has none."]}, "run_times": {"this_property": ["Our DFT code, r²SCAN single point with Bader charges (18 atoms, 500 k-points, spin-polarised): 3.4 min on 16 vCPUs (Intel Xeon)."]}}